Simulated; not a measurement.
{"formula": "TiTa8", "space_group": "I4/mmm", "property": "magnetic ground state among collinear orders", "method": {"name": "r²SCAN", "program": "dft", "known_error": "On metals with no moment on V to Ni or in an f shell in our tests, it told rightly whether a magnet has a net moment or is an antiferromagnet in 4 of 7, gave moments to 7 of 18 that have no magnetic order, and made weak magnets' moments several times too large. Its competing phases and elements may have used any of our builds. Put on one zero, their energies agreed within 0.13 meV per atom in nine of ten, but about one magnetic run in fifty ended in another state."}, "notes": ["The moments are spins alone, and a site's is that within a sphere whose radius is about 0.4 of its atom's shortest bond.", "A label such as Ta2 counts that element's sites, in the structure's order.", "The values with spin–orbit coupling rest on a further run, with no atom moved and the spins started along c. All the others leave it out.", "r²SCAN can give a metal moments that are too large, or that the real one lacks, and can choose the wrong order."], "caution": "Some of these results are doubtful; see the notes after them.", "values": {"magnetic_order": "antiferromagnetic", "kind_of_order_is_decided_in_this_method": false, "net_moment_μB_per_formula_unit": 0.0, "site_moments_μB": {"Ti": [0.55, -0.55], "Ta2": [0.05, -0.05]}, "with_spin_orbit": {"sizes_of_spin_moments_μB": {"Ti": 0.55}}, "without_it_on_the_same_k_points": {"sizes_of_spin_moments_μB": {"Ti": 0.6}}, "list_of_orders": [{"order": "the ground state's order (spins opposed in all of the Ti–Ti pairs at 3.30 Å)", "energy_meV_per_magnetic_atom": -19.5}, {"order": "parallel spins", "energy_meV_per_magnetic_atom": -17.6}, {"order": "no moments", "energy_meV_per_magnetic_atom": 0}]}, "structure": {"cell": {"a": 9.873, "c": 3.312}, "sites": [["Ti", "2a", 0, 0, 0], ["Ta", "8h", 0.3328, 0.3328, 0], ["Ta", "8i", 0.3325, 0, 0]], "relaxed_in": "r²SCAN", "starting_structure": "a calculated one from the Alexandria database"}, "ground_state": {"method": "r²SCAN", "program": "dft", "energy_above_hull_meV_per_atom": 38}, "notes_on_the_results": {"notes": ["By their coarse meshes of k-points, the list's energies can be several meV off.", "The magnetic order is undecided, since the lowest states are too close to rank with confidence. One of them has a net moment of 1.8 μB per formula unit, and the values are for another. Spins are opposed in all of the Ti–Ti pairs at 3.31 Å. The spins form alternating (101) layers, 3.1 Å apart.", "This is the lowest state found from 11 collinear starts. The list's distances and energies, per Ti, are from rougher runs with fewer k-points, on the structure relaxed from parallel spins. With the two compared states relaxed and with the full k-points, this state lies 7.0 meV per Ti below the state without moments."]}}